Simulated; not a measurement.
{"formula": "Ca4Sn3GeN8", "space_group": "R-3m", "property": "spin–orbit splittings at the band edges", "method": {"name": "r²SCAN with spin–orbit coupling", "program": "dft", "known_error": "In our tests on 11 semiconductors with no atom heavier than tellurium, r²SCAN's split-off energies were typically 5% under the measured ones (in Carrier and Wei, arXiv:cond-mat/0403409), while its gaps are usually too narrow, and its spin splittings have had only one test against measurement (Sakano et al., arXiv:1205.3005)."}, "notes": ["The bands, and so the gap, were made self-consistent with spin–orbit coupling, with no atom moved.", "The crystal has an inversion, which with time reversal keeps every level twofold, so no band's spins are split.", "The remaining notes are on the crystal's structure and ground state.", "The gap in r²SCAN is typically 20 to 30% too narrow, by our tests."], "structure": {"cell": {"a": 6.531, "c": 16.426}, "sites": [["Ca", "3a", 0, 0, 0], ["Ca", "9e", 0.5, 0, 0], ["Sn", "9d", 0.5, 0, 0.5], ["Ge", "3b", 0, 0, 0.5], ["N", "6c", 0, 0, 0.2392], ["N", "18h", 0.1616, 0.8384, 0.5708]], "relaxed_in": "r²SCAN", "starting_structure": "a calculated one from the Alexandria database"}, "values": {"r²SCAN_gap_without_the_coupling_eV": 1.87, "r²SCAN_gap_with_the_coupling_eV": 1.87, "valence_top_at": "Γ", "conduction_bottom_at": "Γ", "valence_spin_splitting_meV": 0, "valence_spin_splitting_coefficient_α_eV_Å": 0, "conduction_spin_splitting_meV": 0, "conduction_spin_splitting_coefficient_α_eV_Å": 0}, "ground_state": {"method": "r²SCAN", "program": "dft", "energy_above_hull_meV_per_atom": 102, "magnetic_order": "none"}, "notes_on_the_results": {"notes": ["Without the coupling, neither edge is a threefold level that lies clear of the other bands, so no split-off energy is given."]}, "run_times": {"this_property": ["r²SCAN+SOC single point with band energies (16 atoms, 4×4×4 k-mesh, with a search for the band edges over many further k-points): 11 s on 16 vCPUs (AMD EPYC)."]}}